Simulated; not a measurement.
{"formula": "MgIr2Al2", "space_group": "P4/mbm", "property": "relaxed structure and formation energy", "method": {"name": "r²SCAN", "program": "our DFT code", "known_error": "On alloys and other crystals with few anions or none in our tests, it missed measured formation enthalpies by 0.05 eV per atom and volumes by 1.5% on average. Its competing phases and elements may have used any of our builds. Put on one zero, their energies agreed within 0.13 meV per atom in nine of ten, but about one magnetic run in fifty ended in another state."}, "notes": ["A learned potential took the relaxation's first steps, and DFT finished it. No distortion of lower symmetry was looked for, except any that an order of spins or orbitals brings, so the crystal may be unstable against one.", "The values with spin–orbit coupling rest on a further run, with no atom moved. All the others leave it out. In our tests on six compounds, our DFT code and VASP differed by 0.01 eV per atom on average in the coupling's effect on the formation energy.", "The hull is built from a list of measured and predicted phases of these elements, in the same method. Most of those were relaxed by a learned potential and then loosely by DFT, which in a few left the potential's cell as it was.", "In our tests the cohesive energies of 22 transition metals missed by 0.4 eV per atom on average, and a compound carries its elements' errors in proportion.", "The states at the Fermi level are averaged over about 0.1 eV.", "The formation energy is relative to hcp Mg, fcc Ir and fcc Al.", "Our list of phases has no other structure of this formula, so none was compared."], "caution": "Some of these results are doubtful; see the notes after them.", "structure": {"cell": {"a": 7.229, "c": 2.851}, "sites": [["Mg", "2a", 0, 0, 0], ["Ir", "4h", 0.163, 0.663, 0.5], ["Al", "4g", 0.3674, 0.8674, 0]], "relaxed_in": "r²SCAN", "before_relaxation": {"source": "a calculated one from the Alexandria database", "space_group": "P4/mbm", "cell": {"a": 7.292, "c": 2.869}, "sites": [["Mg", "2a", 0, 0, 0], ["Ir", "4h", 0.1637, 0.6637, 0.5], ["Al", "4g", 0.3678, 0.8678, 0]]}}, "values": {"formation_energy_eV_per_atom": -0.809, "energy_above_hull_meV_per_atom": 39, "cohesive_energy_eV_per_atom": 5.44, "band_gap_eV": 0.0, "states_at_fermi_level_per_eV_per_atom": 0.25, "unenhanced_sommerfeld_coefficient_mJ_per_K2_per_mol_of_atoms": 0.59, "density_g_per_cm3": 10.31, "volume_Å3_per_atom": 14.9, "magnetic_order": "none", "formation_energy_with_spin_orbit_eV_per_atom": -0.782, "band_gap_with_spin_orbit_eV": 0.0, "states_at_fermi_level_with_spin_orbit_per_eV_per_atom": 0.27, "dimensions_of_bonding": 3, "is_polar": false, "nearest_neighbours_Å": {"Ir–Al": 2.53, "Mg–Al": 2.82}, "neighbours": {"Mg": "4 Al at 2.82 Å, 2 Mg at 2.85 Å and 8 Ir at 3.06 Å", "Ir": "6 Al (2 at 2.53 and 4 at 2.58 Å), 2 Ir at 2.85 Å and 4 Mg at 3.06 Å", "Al": "6 Ir (2 at 2.53 and 4 at 2.58 Å), 3 Al (1 at 2.71 and 2 at 2.85 Å) and 2 Mg at 2.82 Å"}, "lowest_mixture_of_other_formulas": [{"formula": "IrAl", "space_group": "Pm-3m", "share_of_atoms": 0.6, "formation_energy_eV_per_atom": -1.037, "structure_is_from": "the Materials Project"}, {"formula": "Mg2IrAl", "space_group": "P6_3/mmc", "share_of_atoms": 0.4, "formation_energy_eV_per_atom": -0.562, "structure_is_from": "Alexandria"}], "energy_above_that_mixture_meV_per_atom": 39}, "notes_on_the_results": {"notes": ["In a separate calculation of its elastic constants at 0 K, a strain lowered the structure's energy, so it came out mechanically unstable. These values are for it undistorted.", "The relaxed crystal is itself among the listed phases, one from Alexandria.", "No lower state came from starting with parallel spins."]}, "run_times": {"relaxation_and_ground_state": ["The learned potential PET-MAD, first guess at the structure, which DFT may not use (10 atoms): 11 s on 4 vCPUs (AMD EPYC).", "Our DFT code, r²SCAN single point, 5 runs (10 atoms): from 8 s (72 k-points, spin-polarised) to 17 s (576 k-points) on 4 vCPUs (AMD EPYC), summing to 56 s.", "Our DFT code, r²SCAN relaxation (10 atoms, 252 k-points, 5 steps): 20 s on 4 vCPUs (AMD EPYC).", "Our DFT code, r²SCAN single point with band energies (10 atoms, 288 k-points, bands at 168 k-points): 9 s on 16 vCPUs (AMD EPYC).", "Our DFT code, r²SCAN single point with density of states (10 atoms, 162 k-points, 1,296-point k-mesh for the density of states): 16 s on 4 vCPUs (AMD EPYC).", "Our DFT code, r²SCAN+SOC single point with density of states (10 atoms, 162 k-points, 1,296-point k-mesh for the density of states): 19 s on 16 vCPUs (AMD EPYC).", "Together these used 14 vCPU-minutes."]}}